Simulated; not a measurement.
{"formula": "Mn2FeZnN", "space_group": "P4/mmm", "property": "altermagnetism and spin splitting", "method": {"name": "r²SCAN", "program": "dft", "known_error": "Its classing of a given order agreed with a second analysis for all 137 antiferromagnets in our tests, so it is as sure as the calculated order and structure."}, "notes": ["The remaining notes are on the crystal's structure and ground state.", "r²SCAN can give a metal moments that are too large, or that the real one lacks, and can choose the wrong order.", "r²SCAN's large moments on Mn made several metals' volumes over 5% too large in our tests.", "r²SCAN puts the magnetic metals Cr, Fe and Co too low in energy beside many of their compounds, so this crystal's energy above the hull may be too high."], "caution": "The crystal's structure or ground state is in some doubt; see the notes after the results.", "structure": {"cell": {"a": 3.986, "c": 3.727}, "sites": [["Mn", "2e", 0, 0.5, 0.5], ["Fe", "1a", 0, 0, 0], ["Zn", "1c", 0.5, 0.5, 0], ["N", "1b", 0, 0, 0.5]], "relaxed_in": "r²SCAN", "starting_structure": "a calculated one, made by putting other elements into a structure from the Materials Project or the Crystallography Open Database and relaxing it with the learned potential PET-OMat"}, "values": {"is_altermagnet": false, "largest_spin_moment_within_a_sphere_μB": 3.04}, "ground_state": {"method": "r²SCAN", "program": "dft", "energy_above_hull_meV_per_atom": 44, "magnetic_order": "antiferromagnetic"}, "notes_on_the_results": {"notes": ["In the calculated order, spins are opposed in 1/4 of the Fe–Mn pairs at 2.73 Å and in 1/4 of the Mn–Mn pairs at 2.82 Å. The real crystal's pattern can be another.", "It isn't an altermagnet, since a translation takes one spin's atoms to the other's, which makes the two spins' bands the same at every k-point. None of the orders that were searched is one.", "The remaining notes are on the crystal's structure and ground state.", "In its magnetic order, a distortion strains the crystal by up to 1.0% and shifts atoms by up to 0.09 Å, which is averaged out in the structure that is given."]}}